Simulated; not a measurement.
{"formula": "Na2Mn(AsO4)(CO3)", "space_group": "P2_1/m", "property": "magnetic ordering temperature, exchange couplings and magnons", "method": {"name": "r²SCAN+U (U = 1.7 eV on Mn) fit to collinear orders' energies, with a classical Monte Carlo", "program": "The DFT code and UppASD 6.0.2", "known_error": "On oxides and fluorides with a U it was mostly too low, and came within a quarter of the measured ordering temperature for 7 of 9 in our first test but only 1 of 11 in a second, where it gave 0.1 to 2 times the measured one, and it was far too high for a ferromagnetic iodide."}, "notes": ["These values belong to the calculated collinear order, which may well not be the real one, and another order would have others.", "The couplings are from the energies of collinear orders, with the relaxed crystal held. 16 runs were made, in cells of up to 48 atoms. The k-meshes have 32 to 72 points.", "The model leaves out anisotropy, which can hold a collinear order against a small gain.", "The Curie–Weiss temperature is much rougher than an ordering temperature, and can have the wrong sign where couplings compete.", "A coupling's neighbours are the number of such pairs that an atom of its first site has, on average.", "With the same couplings, quantum spins S would have mean-field and Curie–Weiss temperatures (S + 1)/S times as large as these classical ones.", "With a U the couplings and magnons may still be too strong. Classical spins order too low, which can hide that in the temperature.", "The remaining notes are on the crystal's structure and ground state.", "In our tests on oxides, the gap in r²SCAN with a U missed measured ones by 0.5 eV on average, and was about as often too wide as too narrow.", "r²SCAN+U can choose the wrong magnetic order, or give one to a crystal that really has none."], "caution": "Some of these results are doubtful; see the notes after them.", "values": {"curie_temperature_K": null, "mean_field_temperature_K": null, "curie_weiss_temperature_K": 27, "model_keeps_the_order": false, "magnon_bandwidth_meV": null, "mean_spins_with_what_they_induce_μB": {"Mn": 4.0}, "chief_couplings": [{"pair": "Mn–Mn", "distance_Å": 4.93, "neighbours": 2, "J_meV": -0.12}, {"pair": "Mn–Mn", "distance_Å": 5.15, "neighbours": 2, "J_meV": 0.4}, {"pair": "Mn–Mn", "distance_Å": 5.3, "neighbours": 2, "J_meV": -0.23}, {"pair": "Mn–Mn", "distance_Å": 6.62, "neighbours": 2, "J_meV": 3.42}, {"pair": "Mn–Mn", "distance_Å": 7.55, "neighbours": 2, "J_meV": -0.01}, {"pair": "Mn–Mn", "distance_Å": 7.75, "neighbours": 2, "J_meV": 0.0}, {"pair": "Mn–Mn", "distance_Å": 8.48, "neighbours": 4, "J_meV": 0.0}]}, "structure": {"cell": {"a": 5.302, "b": 6.618, "c": 9.078, "beta": 90.5}, "sites": [["Na", "4f", 0.2179, 0.0012, 0.2787], ["Mn", "2e", 0.772, 0.25, 0.1494], ["C", "2e", 0.7034, 0.25, 0.4246], ["As", "2e", 0.3017, 0.25, 0.929], ["O", "2e", 0.165, 0.25, 0.0942], ["O", "2e", 0.5032, 0.25, 0.3451], ["O", "2e", 0.624, 0.25, 0.9539], ["O", "2e", 0.7133, 0.25, 0.5617], ["O", "2e", 0.9147, 0.25, 0.3469], ["O", "4f", 0.2216, 0.0474, 0.8269]], "relaxed_in": "r²SCAN+U (U = 1.7 eV on Mn)", "starting_structure": "a calculated one from the Materials Project"}, "ground_state": {"method": "r²SCAN+U", "program": "dft", "energy_above_hull_meV_per_atom": 0, "magnetic_order": "ferromagnetic", "kind_of_order_is_decided_in_this_method": false}, "notes_on_the_results": {"notes": ["They are fitted to E = −Σ J e·e over pairs of unit vectors, so a positive J favours parallel spins. There are 7 couplings, out to 8.5 Å, which take in those of longer bonds. The fit misses the energies by 0.00 meV per spin, where those energies span 7.8 meV per spin. One of the orders lies 0.73 meV per spin below the calculated order.", "All of one atom's couplings add up to: Mn +6.91 meV.", "Cooled in UppASD, the model ends in another collinear order, 0.73 meV per spin below this order. That gain is 17.5% of the cooled state's energy. In that state the Mn–Mn pairs at 4.93 Å that are parallel in this order have a mean cosine of −1.00, and the Mn–Mn pairs at 5.30 Å that are parallel in this order have a mean cosine of −1.00.", "In a classical Monte Carlo (UppASD) the cooled state orders at 14 K, against 32 K in mean field. Since that state isn't the collinear order that was calculated, neither of its temperatures is given as a value. In one direction its order has next to no stiffness, since its layers or chains are hardly coupled or since couplings cancel, and a lone layer or chain of such spins never quite orders. So the Monte Carlo's figure is only an estimate: the temperature at which the order spreads across the finite sample that was simulated, or across one of its layers. Whether and where the real crystal orders would depend on its anisotropy and on quantum fluctuations, which are left out.", "The remaining notes are on the crystal's structure and ground state.", "The magnetic order is undecided, since the lowest states are too close to rank with confidence."]}, "run_times": {"this_property": ["r²SCAN+U single point, 16 runs (spin-polarised): from 11 s (48 atoms, 36 k-points) to 79 s (48 atoms, 32 k-points) on 16 vCPUs, summing to 10 min.", "UppASD, classical Heisenberg Monte Carlo temperature scan with the model's ground state (2 spins and 16 couplings per cell, supercells of some thousands of spins): 26 s on 16 vCPUs (AMD EPYC).", "Together these used 2.8 vCPU-hours."]}}